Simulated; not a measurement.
{"formula": "C8H9NO5S", "space_group": "P-1", "property": "relaxed structure and formation energy", "method": {"name": "r²SCAN+rVV10", "program": "dft", "known_error": "On molecular and organic crystals with hydrogen in our tests, none with a Hubbard U, it put 14 formation energies 0.1 eV per atom below their measured enthalpies, and made volumes 5% too small, on average. Its competing phases and elements may have used any of our builds. Put on one zero, their energies agreed within 0.13 meV per atom in nine of ten, but about one magnetic run in fifty ended in another state."}, "notes": ["The hull is built from a list of measured and predicted phases of these elements, in the same method. Most of those were relaxed by a learned potential and then loosely by DFT, which in a few left the potential's cell as it was.", "The formation energy leaves out zero-point energy, which matters with so much hydrogen.", "The cohesive energy is relative to free atoms, and not to free molecules.", "An organic compound can lie far above the hull and still keep, since its bonds change only over high barriers.", "The groups are judged by their atoms' distances, and leave out bonds to metals.", "A label such as C1 counts that element's sites, in the structure's order.", "The formation energy is relative to graphite, H₂ molecules, O₂ molecules, N₂ molecules and orthorhombic S₈.", "Our list of phases has no other structure of this formula, so none was compared.", "In a crystal of molecules, the gap in r²SCAN+rVV10 was typically 35 to 45% narrower than by G₀W₀ in our tests."], "structure": {"cell": {"a": 6.933, "b": 7.14, "c": 10.665, "alpha": 78.75, "beta": 72.75, "gamma": 63.72}, "sites": [["C", "2i", 0.0448, 0.2459, 0.3658], ["C", "2i", 0.1317, 0.4086, 0.1535], ["C", "2i", 0.121, 0.5614, 0.5934], ["C", "2i", 0.144, 0.3838, 0.6833], ["C", "2i", 0.1747, 0.2295, 0.2381], ["C", "2i", 0.196, 0.9769, 0.7586], ["C", "2i", 0.2478, 0.9294, 0.8916], ["C", "2i", 0.271, 0.5424, 0.4605], ["H", "2i", 0.017, 0.0577, 0.7702], ["H", "2i", 0.0704, 0.1088, 0.4345], ["H", "2i", 0.1069, 0.227, 0.9033], ["H", "2i", 0.2208, 0.4051, 0.0508], ["H", "2i", 0.2591, 0.8308, 0.713], ["H", "2i", 0.3024, 0.0808, 0.2039], ["H", "2i", 0.3339, 0.6863, 0.2932], ["H", "2i", 0.42, 0.7041, 0.0832], ["H", "2i", 0.4468, 0.5074, 0.8522], ["O", "2i", 0.1867, 0.0866, 0.9601], ["O", "2i", 0.2223, 0.7169, 0.3831], ["O", "2i", 0.3415, 0.7474, 0.935], ["O", "2i", 0.4281, 0.3774, 0.427], ["O", "2i", 0.4906, 0.643, 0.1578], ["N", "2i", 0.0219, 0.404, 0.8078], ["S", "2i", 0.3248, 0.1304, 0.6363]], "relaxed_in": "r²SCAN+rVV10", "before_relaxation": {"source": "a measured one from the Crystallography Open Database", "space_group": "P-1", "cell": {"a": 7.282, "b": 7.313, "c": 10.909, "alpha": 77.9, "beta": 71.79, "gamma": 62.59}, "sites": [["C", "2i", 0.0346, 0.2517, 0.3673], ["C", "2i", 0.1218, 0.4074, 0.1588], ["C", "2i", 0.1261, 0.558, 0.5934], ["C", "2i", 0.1485, 0.3843, 0.6828], ["C", "2i", 0.1611, 0.2336, 0.2424], ["C", "2i", 0.2046, 0.9805, 0.7582], ["C", "2i", 0.2529, 0.9321, 0.889], ["C", "2i", 0.2717, 0.5376, 0.4613], ["H", "2i", 0.0511, 0.0541, 0.7705], ["H", "2i", 0.057, 0.1354, 0.4256], ["H", "2i", 0.126, 0.198, 0.913], ["H", "2i", 0.2026, 0.3953, 0.0734], ["H", "2i", 0.2496, 0.851, 0.7229], ["H", "2i", 0.2702, 0.1069, 0.2158], ["H", "2i", 0.309, 0.677, 0.3155], ["H", "2i", 0.419, 0.7, 0.098], ["H", "2i", 0.466, 0.48, 0.855], ["O", "2i", 0.1871, 0.0855, 0.9574], ["O", "2i", 0.2165, 0.7096, 0.3852], ["O", "2i", 0.3462, 0.7543, 0.93], ["O", "2i", 0.4268, 0.3798, 0.4288], ["O", "2i", 0.479, 0.6439, 0.158], ["N", "2i", 0.0286, 0.4056, 0.8054], ["S", "2i", 0.3274, 0.1319, 0.6391]]}}, "values": {"formation_energy_eV_per_atom": -0.495, "energy_above_hull_meV_per_atom": 174, "cohesive_energy_eV_per_atom": 4.86, "band_gap_eV": 2.78, "gap_is_direct": true, "least_direct_gap_eV": 2.78, "density_g_per_cm3": 1.7, "volume_Å3_per_atom": 9.39, "magnetic_order": "none", "covalent_groups_of_non_metals_per_formula_unit": {"C8H7NO4S": 1, "H2O": 1}, "dimensions_of_bonding": 0, "is_polar": false, "nearest_neighbours_Å": {"H–O": 0.98, "C–H": 1.08, "C–O": 1.22, "C–N": 1.34, "C–C": 1.38, "C–S": 1.75}, "neighbours": {"C1 and C5": "1 H at 1.08 Å and 2 C at 1.38 to 1.39 Å (C–C–C 118 to 120°)", "C2": "1 H at 1.08 Å, 1 N at 1.34 Å and 1 C at 1.38 Å (N–C–C 122°)", "C3": "3 C (1 at 1.39, 1 at 1.41 and 1 at 1.48 Å)", "C4": "1 N at 1.34 Å, 1 C at 1.41 Å (N–C–C 121°) and 1 S at 1.75 Å", "C6": "2 H at 1.09 Å (110° apart), 1 C at 1.50 Å and 1 S at 1.82 Å (C–C–S 117°)", "C7 and C8": "2 O at 1.22 to 1.32 Å (121 to 124° apart) and 1 C at 1.48 to 1.50 Å", "H1, H2, H4, H5 and H6": "1 C at 1.08 to 1.09 Å", "H3": "1 O at 1.07 Å, facing 1 N at 1.47 Å (O–H···N 171°)", "H7": "1 O at 1.03 Å, facing 1 O at 1.52 Å (O–H···O 178°)", "H8 and H9": "1 O at 0.98 Å, facing 1 O at 1.75 to 1.83 Å (O–H···O 158 to 165°)", "O1 and O2": "1 H at 1.03 to 1.07 Å and 1 C at 1.30 to 1.32 Å", "O3 and O4": "1 C at 1.22 to 1.23 Å", "O5": "2 H at 0.98 Å (103° apart)", "N": "2 C at 1.34 Å (120° apart)", "S": "2 C at 1.75 and 1.82 Å (100° apart)"}, "lowest_mixture_of_other_formulas": [{"formula": "NH4HCO3", "space_group": "Pccn", "share_of_atoms": 0.417, "formation_energy_eV_per_atom": -0.965, "structure_is_from": "the Materials Project"}, {"formula": "C", "share_of_atoms": 0.292}, {"formula": "H2O", "space_group": "R-3", "share_of_atoms": 0.25, "formation_energy_eV_per_atom": -1.067, "structure_is_from": "the Materials Project"}, {"formula": "S", "share_of_atoms": 0.042}], "energy_above_that_mixture_meV_per_atom": 174}, "measured": ["Measured at an unlisted temperature: a = 7.282 Å, b = 7.313 Å, c = 10.909 Å, α = 77.90°, β = 71.79° and γ = 62.59° (Wang and Feng, Acta Crystallographica E, 2010; COD 2226320). The relaxed volume is 7.7% smaller. In the measured cell, the relaxed fractional coordinates put every atom but H within 0.09 Å of its measured place, and every H within 0.28 Å. A measured place of H is often rough, above all where it was found with X-rays, which hardly see H and put it too near the atom that it is bonded to.", "Measured: volume 10.18 Å³/atom (296 K, diffraction).", "Measured: volume 10.06 Å³/atom (130 K, diffraction)."], "notes_on_the_results": {"notes": ["DFT reaches this structure both by itself and after a learned potential has taken the relaxation's first steps. No distortion of lower symmetry was looked for, except any that an order of spins or orbitals brings, so the crystal may be unstable against one.", "Its volume ends 8% smaller than in the measured structure from which it began. The calculation leaves out thermal and zero-point expansion.", "The strongest bonds, judged by their lengths, form separate C₈H₇O₄NS and H₂O groups, and the shortest contact between those is H–O at 1.52 Å. Between atoms other than H it is O–O at 2.55 Å.", "No moments survive from a start with parallel spins.", "The band gap is direct, at the zone-boundary point k = (0.5, 0.5, 0). Here k is in the reciprocal axes of the conventional cell."]}, "run_times": {"relaxation_and_ground_state": ["The learned potential PET-MAD, first guess at the structure, which DFT may not use (48 atoms): 25 s on 4 vCPUs (Intel Xeon).", "r²SCAN+rVV10 single point, 2 runs (48 atoms, spin-polarised): 12 s (18 k-points) and 14 s (24 k-points) on 16 vCPUs (AMD EPYC).", "r²SCAN+rVV10 relaxation, 4 runs (48 atoms): from 11 s (24 k-points, 2 steps) to 32 s (18 k-points, 16 steps) on 16 vCPUs (AMD EPYC), summing to 91 s.", "r²SCAN+rVV10 single point with band energies, 3 runs (48 atoms, 24 k-points): from 11 s (bands at 38 k-points) to 18 s (bands at 90 k-points) on 16 vCPUs (AMD EPYC), summing to 41 s.", "Together these used 44 vCPU-minutes."]}}